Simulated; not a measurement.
{"formula": "La2Cu2Sn3", "space_group": "Cmcm", "property": "Mössbauer parameters", "of": {"nucleus": "119Sn"}, "method": {"name": "r²SCAN", "program": "dft", "known_error": "In our tests its isomer shifts missed 27 measured ones by 0.12 mm/s on average, and its splittings were typically a quarter off, and too large for tin(II)."}, "notes": ["The parameters are for atoms at rest. Velocities are for the γ ray of 23.87 keV. The splitting has the sign of eQVzz, for the excited level's tabulated quadrupole moment Q of −132 mb (Stone, IAEA, INDC(NDS)-0833, 2021). A site's number counts its element's sites in the structure's order.", "The isomer shift is against CaSnO₃ or SnO₂, from the density at the nucleus by a straight line that is fitted to the measured shifts of 27 sites. How well it ranks similar crystals hasn't been tested.", "Spin–orbit coupling is left out, which can move the gradients at and beside Sn. In our tests it moved some heavy elements' by next to nothing, and Bi's in Bi₂Se₃ by over half."], "structure": {"cell": {"a": 4.737, "b": 19.938, "c": 7.212}, "sites": [["La", "4c", 0, 0.0468, 0.25], ["La", "4c", 0, 0.8362, 0.25], ["Cu", "8f", 0, 0.3061, 0.5705], ["Sn", "4c", 0, 0.2205, 0.25], ["Sn", "8f", 0, 0.4305, 0.0534]], "relaxed_in": "r²SCAN", "starting_structure": "a calculated one from the Alexandria database"}, "values": {"sites": {"Sn1": {"isomer_shift_mm_per_s": 1.71, "quadrupole_splitting_mm_per_s": -0.69, "Vzz_1e21_V_per_m2": 8.09, "asymmetry": 0.46, "Vzz_axis": "along c"}, "Sn2": {"isomer_shift_mm_per_s": 1.92, "quadrupole_splitting_mm_per_s": 1.31, "Vzz_1e21_V_per_m2": -15.4, "asymmetry": 0.4, "Vzz_axis": "along a"}}, "mean_isomer_shift_mm_per_s": 1.85}, "ground_state": {"method": "r²SCAN", "program": "dft", "energy_above_hull_meV_per_atom": 28, "magnetic_order": "none"}, "notes_on_the_results": {"notes": ["By Löwdin's projections, Sn1's valence shell holds 1.45 s and 3.30 p electrons, of which the p orbital along the axis of Vzz holds 1.06 electrons, and the two across it 1.12 each on average; Sn2's valence shell holds 1.36 s and 2.94 p electrons, of which the p orbital along the axis of Vzz holds 1.11 electrons, and the two across it 0.91 each on average. These counts move charge from anions to cations, so they compare only between sites with like neighbours, and to about 0.03 electron. In our tests an imbalance of under 0.2 electron followed the gradient poorly. In a few test crystals an s electron was worth about +3.6 mm/s of shift, and a p electron −0.4."]}, "run_times": {"this_property": ["r²SCAN single point with electric field gradients, 2 runs (14 atoms): 9 s (288 k-points) and 30 s (756 k-points) on 16 vCPUs (AMD EPYC).", "r²SCAN single point (14 atoms, 288 k-points): 23 s on 16 vCPUs (AMD EPYC).", "Together these used 17 vCPU-minutes."]}}